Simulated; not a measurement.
{"formula": "K3Ta(O2)4", "space_group": "I-42m", "property": "Seebeck coefficient against doping and temperature", "of": {"carriers": "holes"}, "method": {"name": "Boltzmann equation at a constant relaxation time, on r²SCAN's bands with spin–orbit coupling", "program": "The DFT code and BoltzTraP2 26.3.1", "known_error": "In our only tests with gaps over 1 eV in r²SCAN, on three oxides and TiCoSb, whose gaps reach 2.2 eV, it fell short of all 14 measured coefficients, typically by a third."}, "notes": ["BoltzTraP2 interpolated the bands from 70 k-points that symmetry leaves distinct, and misses further points near the edges by about 1 meV.", "Each mass is that of one parabolic band with as many holes and the same conductivity or Seebeck coefficient.", "The values without an axis are for grains of all orientations side by side.", "While one sign of carrier conducts, the coefficient depends on how the relaxation time changes with energy, and not on its length. The second set of values has scattering in proportion to the density of states, which in doped crystals missed measurements by more, nearly always falling short, and sometimes had the wrong sign.", "Doping only moves the Fermi level in the static crystal's bands, which is crude at 10²¹ per cm³. Phonon drag and polarons are left out, and whether the crystal can be so doped or so heated isn't calculated.", "The remaining notes are on the crystal's structure and ground state.", "In a wide-gap oxide of Ti, V, Nb, Ta, Mo or W, the gap in r²SCAN is typically 0 to 15% below the measured edge of absorption, by our tests."], "caution": "Some of these results are doubtful; see the notes after them.", "values": {"net_doping_per_cm3": [1e+18, 1e+19, 1e+20, 1e+21], "seebeck_coefficient_microvolt_per_K": {"300 K": [736, 537, 340, 150], "600 K": [796, 598, 400, 202], "900 K": [828, 630, 431, 232]}, "seebeck_coefficient_with_scattering_by_density_of_states_microvolt_per_K": {"300 K": [684, 486, 290, 111], "600 K": [759, 561, 363, 166], "900 K": [798, 599, 401, 202]}, "seebeck_coefficient_by_axis_microvolt_per_K": {"a": {"300 K": [740, 542, 344, 152], "600 K": [796, 598, 400, 201], "900 K": [825, 627, 428, 229]}, "c": {"300 K": [706, 507, 310, 126], "600 K": [797, 598, 401, 209], "900 K": [849, 651, 452, 258]}}, "conductivity_over_relaxation_time_1e18_per_ohm_m_s": {"300 K": [0.0052, 0.052, 0.51, 4.6], "600 K": [0.0033, 0.033, 0.33, 3.0], "900 K": [0.0022, 0.022, 0.21, 2.0]}, "conductivity_over_relaxation_time_by_axis_1e18_per_ohm_m_s": {"a": {"300 K": [0.0069, 0.069, 0.68, 6.2], "600 K": [0.0045, 0.044, 0.44, 4.0], "900 K": [0.0029, 0.029, 0.29, 2.7]}, "c": {"300 K": [0.0019, 0.018, 0.18, 1.4], "600 K": [0.001, 0.01, 0.1, 0.91], "900 K": [0.00071, 0.0071, 0.071, 0.66]}}, "fermi_level_below_the_valence_band_top_eV": {"300 K": [-0.16, -0.1, -0.04, 0.03], "600 K": [-0.39, -0.27, -0.15, -0.02], "900 K": [-0.63, -0.45, -0.27, -0.09]}, "conductivity_mass_in_electron_masses": {"300 K": [5.4, 5.4, 5.5, 6.1], "600 K": [8.5, 8.5, 8.6, 9.4], "900 K": [13, 13, 13, 14]}, "seebeck_mass_in_electron_masses": {"300 K": [6.5, 6.5, 6.5, 6.1], "600 K": [5.2, 5.2, 5.2, 4.9], "900 K": [4.4, 4.4, 4.4, 4.2]}, "highest_power_factor_over_relaxation_time_1e10_W_per_m_K2_s": {"300 K": 11, "600 K": 12, "900 K": 11}, "doping_at_that_power_factor_per_cm3": {"300 K": 7e+20, "600 K": 1e+21, "900 K": 1e+21}, "seebeck_coefficient_at_that_power_factor_microvolt_per_K": {"300 K": 174, "600 K": 202, "900 K": 232}, "gap_of_these_bands_eV": 3.94}, "structure": {"cell": {"a": 6.811, "c": 7.763}, "sites": [["K", "2a", 0, 0, 0], ["K", "4d", 0, 0.5, 0.25], ["Ta", "2b", 0, 0, 0.5], ["O", "8i", 0.1399, 0.1399, 0.3095], ["O", "8i", 0.2127, 0.2127, 0.4796]], "relaxed_in": "r²SCAN", "starting_structure": "a calculated one from the Materials Project"}, "ground_state": {"method": "r²SCAN", "program": "dft", "energy_above_hull_meV_per_atom": 122, "magnetic_order": "none"}, "notes_on_the_results": {"notes": ["The holes are so heavy that they may hop rather than move in bands, which the calculation assumes.", "The bands have a gap of 3.94 eV, against a gap of 3.95 eV without spin–orbit coupling.", "Within 0.3 eV of their top, the valence bands have maxima at the zone-boundary point k = (0.5, 0.5, 0) (2 valleys), at a point near k = (0.73, 0, 0.01) (4 valleys, in one spin–orbit branch, 0.16 eV lower) and at Γ (one valley, 0.28 eV lower). Here k is in the reciprocal axes of the conventional cell. Valleys with a barrier of under 15 meV between them count as one. Where the coupling parts the spins, a valley that is named for a point may lie beside it.", "The highest power factor is sought among the dopings of 10¹⁷ to 10²¹ per cm³ that give the coefficient the carriers' own sign, and leave the Fermi level within 0.5 eV of the gap. At 600 and 900 K it is still rising at one of those limits."]}, "run_times": {"this_property": ["r²SCAN+SOC single point with band energies, 2 runs (12 atoms, 75 k-points): 19 s (bands at 30 k-points) and 33 s (bands at 80 k-points) on 16 vCPUs (Intel Xeon).", "BoltzTraP2, band interpolation and Boltzmann transport (12 atoms, 18 bands, 70 irreducible k-points): 8 s on 4 vCPUs (AMD EPYC).", "BoltzTraP2, band interpolation and search for valleys (12 atoms, 18 bands, 70 irreducible k-points): 4 s on 4 vCPUs (AMD EPYC).", "Together these used 15 vCPU-minutes."]}}